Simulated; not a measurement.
{"formula": "Ca3Rh2Au", "space_group": "P4/mmm", "property": "Mössbauer parameters", "of": {"nucleus": "197Au"}, "method": {"name": "r²SCAN", "program": "dft", "known_error": "Those of linear gold(I) were 11 to 38% too small, and those of square-planar gold(III) up to 1.9 mm/s off, most of all where the measured one is near zero."}, "notes": ["Spin–orbit coupling is left out, which can move the gradients at and beside Au. In our tests it moved some heavy elements' by next to nothing, and Bi's in Bi₂Se₃ by over half.", "The line was fitted to shifts from −1.47 to +2.45 mm/s, so one outside that range may be further off."], "structure": {"cell": {"a": 3.391, "c": 10.875}, "sites": [["Rh", "2g", 0, 0, 0.3373], ["Au", "1a", 0, 0, 0], ["Ca", "1d", 0.5, 0.5, 0.5], ["Ca", "2h", 0.5, 0.5, 0.1827]], "relaxed_in": "r²SCAN", "starting_structure": "a guess, made by putting other elements into a known structure and scaling its cell"}, "values": {"sites": {"Au": {"isomer_shift_mm_per_s": null, "quadrupole_splitting_mm_per_s": -0.71, "Vzz_1e21_V_per_m2": -6.67, "asymmetry": 0, "Vzz_axis": "along c"}}}, "ground_state": {"method": "r²SCAN", "program": "dft", "energy_above_hull_meV_per_atom": 86, "magnetic_order": "none"}, "notes_on_the_results": {"notes": ["The parameters are for atoms at rest. Velocities are for the γ ray of 77.3 keV. The splitting has the sign of eQVzz, for the ground level's tabulated quadrupole moment Q of +547 mb (Stone, IAEA, INDC(NDS)-0833, 2021).", "At Au the isomer shift comes out as +6.93 mm/s.", "By Löwdin's projections in the DFT code, Au's d orbitals hold 9.73 electrons, and dxy + dx²−y² − (dxz + dyz)/2 − dz² is +0.02, with z along the axis of Vzz. These counts move charge from anions to cations, so they compare only between sites with like neighbours, and to about 0.03 electron. A positive imbalance makes Vzz more positive, but uneven p orbitals, which aren't counted, often outweigh it.", "The isomer shift is against a source in Pt, from the density at the nucleus by a straight line that is fitted to the measured shifts of 12 sites. It misses those by nearly a fifth of their range, so the shift isn't given as a value."]}, "run_times": {"this_property": ["r²SCAN single point with electric field gradients (6 atoms, 3,240 k-points): 1.7 min on 4 vCPUs (Intel Xeon).", "r²SCAN single point with electric field gradients on a coarser k-mesh as a check (6 atoms, 1,452 k-points): 56 s on 4 vCPUs (Intel Xeon).", "r²SCAN single point (6 atoms, 726 k-points): 12 s on 4 vCPUs (AMD EPYC).", "Together these used 11 vCPU-minutes."]}}